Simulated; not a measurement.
{"formula": "MoPd9Cu2", "space_group": "P4/mmm", "property": "Bader charges", "method": {"name": "r²SCAN, with Bader's analysis of the density", "program": "our DFT code", "known_error": "In our tests on over 100 crystals, our DFT code's and VASP's mean charges of an element differed by 0.01 e in the median, and by about 0.3 e at most, in perchlorates, where our DFT code's match a calculation with all the electrons."}, "notes": ["Sites are numbered by element in the order of the structure's list, and are given only where an element's atoms differ by 0.05 e or more.", "A Bader charge is not an oxidation state: in a salt it's usually smaller, and in an alloy it also counts how the atoms share the space.", "Our own script averages the atoms' charges, and gives any maximum of the density on a bond between two like atoms of a non-metal or metalloid to those atoms.", "Electrons between the atoms, as in an electride, count as an atom's unless the density has a maximum there."], "values": {"mean_charges_e": {"Mo": 1.09, "Pd": -0.18, "Cu": 0.28}, "charges_of_unlike_sites_e": {"Pd1": -0.29, "Pd2": -0.12, "Pd3": -0.13, "Pd4": -0.22}, "mean_basin_volumes_Å3": {"Mo": 13.1, "Pd": 15.2, "Cu": 11.5}}, "structure": {"cell": {"a": 3.873, "c": 11.527}, "sites": [["Mo", "1a", 0, 0, 0], ["Pd", "1c", 0.5, 0.5, 0], ["Pd", "2e", 0, 0.5, 0.5], ["Pd", "2h", 0.5, 0.5, 0.3327], ["Pd", "4i", 0, 0.5, 0.1656], ["Cu", "2g", 0, 0, 0.3382]], "relaxed_in": "r²SCAN", "starting_structure": "a calculated one from the Alexandria database"}, "ground_state": {"method": "r²SCAN", "program": "our DFT code", "energy_above_hull_meV_per_atom": 44, "magnetic_order": "none"}, "run_times": {"this_property": ["Our DFT code, r²SCAN single point with Bader charges (12 atoms, 486 k-points): 59 s on 4 vCPUs (Intel Xeon)."]}}